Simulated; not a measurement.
{"formula": "Zr2Ir3Sn2", "space_group": "R3m", "property": "electric field gradients and quadrupole couplings", "method": {"name": "r²SCAN", "program": "dft", "known_error": "These runs use the DFT code's usual PAW data, as the ground state did."}, "notes": ["The gradients are for atoms at rest. Vzz is the tensor's principal value of largest size. A coupling is the size of eQVzz/h, for the isotope's tabulated quadrupole moment Q (Stone, IAEA, INDC(NDS)-0833, 2021). A site's number counts its element's sites in the structure's order.", "Spin–orbit coupling is left out, which can move the gradients at and beside Ir and Sn. In our tests it moved some heavy elements' by next to nothing, and Bi's in Bi₂Se₃ by over half.", "The gradients are those of the magnetic state, whose order, uneven filling of the orbitals or slight distortion can give a site a gradient or an asymmetry that the structure's symmetry forbids. Where it makes a site's atoms differ, the largest is given. An NQR line leaves out the hyperfine field of that order, which would split it.", "The remaining notes are on the crystal's structure and ground state.", "The magnetic orders were compared without spin–orbit coupling, which is strong on Ir, and can change which is lowest.", "r²SCAN can give a metal moments that are too large, or that the real one lacks, and can choose the wrong order."], "caution": "Some of these results are doubtful; see the notes after them.", "structure": {"cell": {"a": 4.547, "c": 22.301}, "sites": [["Zr", "3a", 0, 0, 0], ["Zr", "3a", 0, 0, 0.4928], ["Ir", "3a", 0, 0, 0.1221], ["Ir", "3a", 0, 0, 0.6204], ["Ir", "3a", 0, 0, 0.8729], ["Sn", "3a", 0, 0, 0.2505], ["Sn", "3a", 0, 0, 0.7438]], "relaxed_in": "r²SCAN", "starting_structure": "a guess, made by putting other elements into a structure that a learned potential had relaxed, and scaling its cell"}, "values": {"sites": {"Zr1": {"Vzz_1e21_V_per_m2": -10.8, "asymmetry": 0.0, "isotope": "91Zr", "quadrupole_coupling_size_MHz": 46.1, "highest_NQR_line_MHz": 13.8}, "Zr2": {"Vzz_1e21_V_per_m2": 9.26, "asymmetry": 0.0, "isotope": "91Zr", "quadrupole_coupling_size_MHz": 39.4, "highest_NQR_line_MHz": 11.8}, "Ir1": {"Vzz_1e21_V_per_m2": 6.75, "asymmetry": 0.0, "Vzz_axis": "along c (along its bonds to Sn and Zr)", "isotope": "191Ir", "quadrupole_coupling_size_MHz": 133, "highest_NQR_line_MHz": 66.6}, "Ir2": {"Vzz_1e21_V_per_m2": -2.14, "asymmetry": 0.0, "Vzz_axis": "along c (along its bonds to Sn and Zr)", "isotope": "191Ir", "quadrupole_coupling_size_MHz": 42.2, "highest_NQR_line_MHz": 21.1}, "Ir3": {"Vzz_1e21_V_per_m2": -0.09, "asymmetry": 0.0, "Vzz_axis": "along c (along its bonds to Sn and Zr)", "isotope": "191Ir", "quadrupole_coupling_size_MHz": 1.76, "highest_NQR_line_MHz": 0.881}, "Sn1": {"Vzz_1e21_V_per_m2": 6.27, "asymmetry": 0.0}, "Sn2": {"Vzz_1e21_V_per_m2": -2.08, "asymmetry": 0.0}}}, "ground_state": {"method": "r²SCAN", "program": "dft", "energy_above_hull_meV_per_atom": 33, "magnetic_order": "ferromagnetic"}, "notes_on_the_results": {"notes": ["At Ir3, a coarser mesh of k-points changes the gradient by 8%.", "By Löwdin's projections in the DFT code, Ir1's d orbitals hold 8.10 electrons, and dxy + dx²−y² − (dxz + dyz)/2 − dz² is +0.06, with z along the axis of Vzz; Ir2's d orbitals hold 8.13 electrons, and dxy + dx²−y² − (dxz + dyz)/2 − dz² is −0.01, with z along the axis of Vzz; Ir3's d orbitals hold 8.14 electrons, and dxy + dx²−y² − (dxz + dyz)/2 − dz² is −0.04, with z along the axis of Vzz. These counts move charge from anions to cations, so they compare only between sites with like neighbours, and to about 0.03 electron. A positive imbalance makes Vzz more positive, but uneven p orbitals, which aren't counted, often outweigh it.", "The gradient at Ir1, Ir2 and Ir3 is less sure than the known error says.", "At Zr1, Zr2, Sn1 and Sn2, a coarser mesh of k-points may change the gradient by up to a quarter, or by 0.04 × 10²¹ V/m² where it is small."]}, "run_times": {"this_property": ["r²SCAN single point with electric field gradients (7 atoms, 2,916 k-points, spin-polarised): 3.2 min on 16 vCPUs (Intel Xeon).", "r²SCAN single point with electric field gradients on a coarser k-mesh as a check (7 atoms, 1,372 k-points, spin-polarised): 2.4 min on 4 vCPUs (Intel Xeon).", "r²SCAN single point (7 atoms, 864 k-points, spin-polarised): 33 s on 16 vCPUs (AMD EPYC).", "Together these used 69 vCPU-minutes."]}}